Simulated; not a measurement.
{"formula": "Pd3Ag5", "space_group": "Cmmm", "property": "electric field gradients and quadrupole couplings", "method": {"name": "r²SCAN", "program": "our DFT code", "known_error": "In our tests on 74 crystals, 83 quadrupole couplings of various elements lay typically 10% from the measured ones, and within 25% four times in five, though small ones can be far off."}, "notes": ["The gradients are for atoms at rest. Vzz is the tensor's principal value of largest size. A coupling is the size of eQVzz/h, for the isotope's tabulated quadrupole moment Q (Stone, IAEA, INDC(NDS)-0833, 2021). A site's number counts its element's sites in the structure's order."], "caution": "Some of these results are doubtful; see the notes after them.", "values": {"sites": {"Pd1": {"Vzz_1e21_V_per_m2": 2.15, "asymmetry": 0.04, "Vzz_axis": "along a", "isotope": "105Pd", "quadrupole_coupling_size_MHz": 34.2, "highest_NQR_line_MHz": 10.3}, "Pd2": {"Vzz_1e21_V_per_m2": 0.86, "asymmetry": 0.02, "Vzz_axis": "along a", "isotope": "105Pd", "quadrupole_coupling_size_MHz": 13.7, "highest_NQR_line_MHz": 4.1}, "Ag1": {"Vzz_1e21_V_per_m2": 2.95, "asymmetry": 0.04}, "Ag2": {"Vzz_1e21_V_per_m2": 2.55, "asymmetry": 0.71}, "Ag3": {"Vzz_1e21_V_per_m2": 1.97, "asymmetry": 0.69}}}, "structure": {"cell": {"a": 7.892, "b": 8.112, "c": 4.071}, "sites": [["Pd", "2a", 0, 0, 0], ["Pd", "4j", 0, 0.2511, 0.5], ["Ag", "2b", 0.5, 0, 0], ["Ag", "4e", 0.25, 0.25, 0], ["Ag", "4h", 0.2458, 0, 0.5]], "relaxed_in": "r²SCAN", "starting_structure": "a calculated one from the Alexandria database"}, "ground_state": {"method": "r²SCAN", "program": "our DFT code", "energy_above_hull_meV_per_atom": 4, "magnetic_order": "none"}, "notes_on_the_results": {"notes": ["By Löwdin's projections, Pd1's d orbitals hold 9.54 electrons, and dxy + dx²−y² − (dxz + dyz)/2 − dz² is −0.01, with z along the axis of Vzz; Pd2's d orbitals hold 9.57 electrons, and dxy + dx²−y² − (dxz + dyz)/2 − dz² is −0.01, with z along the axis of Vzz. These counts move charge from anions to cations, so they compare only between sites with like neighbours, and to about 0.03 electron. A positive imbalance makes Vzz more positive, but uneven p orbitals, which aren't counted, often outweigh it.", "The gradient at Pd1 and Pd2 is what is left of large parts that cancel. In our repeats of gradients over 0.3 × 10²¹ V/m² that passed our other checks, our DFT code's and VASP's sizes differed by over a quarter at 3 of 36 sites of Pd and 12 of 55 of Pt.", "At Ag1, Ag2 and Ag3, a coarser mesh of k-points may change the gradient by up to a quarter, or by 0.04 × 10²¹ V/m² where it is small."]}, "run_times": {"this_property": ["Our DFT code, r²SCAN single point with electric field gradients, 2 runs (8 atoms): 13 s (1,440 k-points) and 24 s (3,072 k-points) on 16 vCPUs (AMD EPYC).", "Our DFT code, r²SCAN single point (8 atoms, 700 k-points): 37 s on 4 vCPUs (AMD EPYC).", "Together these used 12 vCPU-minutes."]}}